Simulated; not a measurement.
{"step": "CNH* → NH* + C*", "face": "Ru(0001)", "about": "Part of a network of reactions for the thermal atomic layer deposition of Ru on itself. The slab was cut from the crystal at rev-vdW-DF2's lattice (a = 2.711, c = 4.276 Å), and is 6.4 Å thick, with its lowest 50% of atoms held. In rev-vdW-DF2's tests of this slab with Cl, CO and an adatom, a finer k-mesh than the energies' moved an energy of adsorption by up to 0.01 eV (0.5%), a wider cell (where the site was the same) by 0.01 eV (0.6%), and more held layers by 0.07 eV (3.3%), where the percentages are of those energies' mean size.", "method": "Plane-wave PAW DFT in our DFT code. rev-vdW-DF2 made the structures and vibrations, from starts that learned potentials proposed, and r²SCAN+rVV10, optB88-vdW and RPBE are single points on those structures. optB88-vdW is close kin to rev-vdW-DF2, so their agreement shows little, and RPBE has no dispersion, so it binds large fragments too weakly. A star marks what is adsorbed. Each fragment is alone in its cell on a clean face, where a film that grows is crowded and rough. Energies are electronic, with no zero-point energy unless they say so. The slab is Ru64, with its lowest 32 atoms held, in a cell of 1.02 nm² by 22.5 Å, with a dipole correction. Its k-mesh is 2×2 shifted for structures and 3×3 shifted for energies, which are extrapolated from a Gaussian smearing of 0.2 eV. Each energy had a search for lower electronic states. rev-vdW-DF2's also tested for a magnet, and the other methods have spin only where it found one. Wavenumbers are with the slab held still, so by the reduced mass the stretch of a bond to one of its atoms is too low, by up to about half where that atom is much the lighter. Reactants and products are each at their lowest found, and apart, from runs that aren't among those timed here. Atoms count as bonded within 1.22 times the sum of their covalent radii plus 0.1 Å, and hollows of different stacking aren't told apart.", "search": "The learned potential PET-MAD began 18 scans and 40 guesses with the bonds half made, and refined the lowest, which it also tried at 24 other places. Another learned potential climbed from 32 copies of the lowest tops. DFT tried 2 of the lowest paths, and a lower one may exist. Moves between sites and conformers are taken to be faster than the step. One calculator jumped between all these structures, which is the likely cause of any warning on its trajectory's energy.", "known_errors": ["Against 15 barriers of small molecules on Ru, Rh, Ir and NiAl, derived from measurements (three are those of functionals that match molecular beams, one of them RPBE), the mean absolute error was 0.41 eV (46% of the mean size) in rev-vdW-DF2, 0.50 (55%) in r²SCAN+rVV10, 0.35 (39%) in optB88-vdW and 0.16 (18%) in RPBE. On average rev-vdW-DF2 put the 7 from the gas 0.56 eV (77%) too low, the 5 splittings on the surface 0.29 eV (31%) too low and the 3 recombinations 0.28 eV (22%) too high. In rev-vdW-DF2, 29 differences between them of over 0.2 eV (0.87 on average) were 58% off, and 86% had the right sign. So rev-vdW-DF2 missed our pass mark (0.2 eV and 25%, with differences under 50% off and 85% right in sign). RPBE met it. Trends between faces are barely tested. No measured case had a halogen, a precursor or a large ligand, or was on Mo or a silicide.", "A random 162 steps were searched again on PET-MAD alone, about three times as hard and from another seed. In rev-vdW-DF2 its top was over 0.1 eV lower (about 14% of a typical barrier) in 24, and that much higher in 11. Only 10 of the lower ones were converged saddles that lead to the products, and those were at most 0.5 eV lower.", "As a test of the program alone, VASP made r²SCAN+rVV10 single points on the same structures for 1099 steps of smaller fragments without spin. Its barriers differed from our DFT code's by a mean 0.004 eV (0.6% of their mean size), and by at most 0.03."], "outcome": "The top is a saddle that was converged on DFT's forces, with a negative curvature along its mode. DFT relaxations from its two sides gave the structures before and after it. Those could stop at 0.05 eV/Å, so either may be a shelf and no true minimum.", "top_above_the_reactants_eV": {"rev-vdW-DF2": 0.94, "r²SCAN+rVV10": 0.97, "optB88-vdW": 1.0, "RPBE": 1.1, "range": "0.16 eV, 16% of their mean size (0.06 eV without RPBE)"}, "reaction_energy_eV": {"rev-vdW-DF2": -0.97, "r²SCAN+rVV10": -1.12, "optB88-vdW": -0.94, "RPBE": -0.79, "range": "0.33 eV, 35% of their mean size (0.18 eV without RPBE)", "signs": "agree"}, "rates": {"about": "By transition-state theory, at kT/h over the highest in free energy of the top and the two sides, with no tunnelling, diffusion or count of equivalent paths. Where two fragments meet, a constant is per site, and is to be multiplied by both coverages. The adsorbate's atoms vibrate harmonically on a rigid slab, with imaginary modes and those under 50 cm⁻¹ raised to that, which understates the entropy of what is loosely bound.", "°C": [200, 300, 400], "forward": {"rev-vdW-DF2_zero_point_change_to_the_top_eV": -0.05, "rev-vdW-DF2_prefactor_over_the_top_at_300_°C_per_s": "3.9e+12", "log10_rate_constant_per_s": {"rev-vdW-DF2": [3.0, 4.7, 5.9], "r²SCAN+rVV10": [2.8, 4.5, 5.7], "optB88-vdW": [2.4, 4.2, 5.5], "RPBE": [1.3, 3.3, 4.7], "range": [1.7, 1.4, 1.2], "range_without_RPBE": [0.6, 0.5, 0.4]}}, "backward": {"rev-vdW-DF2_zero_point_change_to_the_top_eV": -0.04, "rev-vdW-DF2_prefactor_over_the_top_at_300_°C_per_s": "1.4e+13", "log10_rate_constant_per_s": {"rev-vdW-DF2": [-6.9, -3.4, -0.9], "r²SCAN+rVV10": [-8.7, -4.8, -2.1], "optB88-vdW": [-7.2, -3.6, -1.1], "RPBE": [-6.6, -3.1, -0.6], "range": [2.1, 1.7, 1.5], "range_without_RPBE": [1.8, 1.4, 1.2]}}}, "in_rev-vdW-DF2": {"apart": {"CNH*": "C to 3 Ru; N to 1 Ru", "C*": "C to 3 Ru", "NH*": "N to 3 Ru"}, "along_the_path": {"before": {"eV_against_the_top_on_the_structures_mesh": -0.81, "parting_C1–N2_Å": 1.31, "bonded": "C to 3 Ru; N to 2 Ru"}, "top": {"eV_against_the_top_on_the_structures_mesh": 0.0, "parting_C1–N2_Å": 1.86, "bonded": "C to 3 Ru; N to 3 Ru"}, "after": {"eV_against_the_top_on_the_structures_mesh": -0.19, "parting_C1–N2_Å": 2.26, "bonded": "C to 3 Ru; N to 3 Ru"}}, "at_the_top": {"bonds_to_the_slab_Å": {"C1–Ru(s)": [1.91, 1.97, 1.97], "N2–Ru(s)": [2.01, 2.16, 2.16]}, "own_bonds_Å": {"C1–N2": 1.86, "N2–H3": 1.02}, "bader_charge_e": -0.99, "bader_charges_e": {"C1": -0.48, "N2": -0.92, "H3": 0.41}, "work_function_eV": {"clean": 5.3, "with_it": 5.0}, "d_band_centre_of_the_bonded_atoms_when_clean_eV": -1.46, "largest_move_of_a_slab_atom_Å": 0.16, "wavenumbers_cm-1": "357i 252 400 439 500 526 658 846 3401", "structure_Å": "C1 0.00 0.00 1.11; N2 -1.58 0.91 1.47; H3 -1.59 0.92 2.49; Ru(s) -1.52 -0.78 0.12; Ru(s) 1.38 -0.80 0.07; Ru(s) -0.09 1.71 0.12; Ru(s) -2.80 1.62 0.04"}}, "run_times": ["a search for a fragment's poses with the learned potential PET-MAD (67 atoms): 101 s on 16 vCPUs (AMD EPYC).", "a search for a step's saddles with the learned potential PET-MAD (67 atoms): 579 s on 16 vCPUs (AMD EPYC).", "rev-vdW-DF2 search for a saddle and its ends in our DFT code, with the learned potential PET-MAD choosing the steps (67 atoms): 504 s on 16 vCPUs (AMD EPYC).", "rev-vdW-DF2 relaxation of a slab in our DFT code (64 atoms): 29 s on 16 vCPUs (AMD EPYC).", "rev-vdW-DF2 single point on a slab in our DFT code, with a search for lower electronic states, 3 runs (64 to 67 atoms): 16 to 350 s each on 16 vCPUs (AMD EPYC).", "r²SCAN+rVV10 single point on a slab in our DFT code, with a search for lower electronic states, 2 runs (64 to 67 atoms): 130 to 172 s each on 16 vCPUs (AMD EPYC).", "optB88-vdW single point on a slab in our DFT code, with a search for lower electronic states, 2 runs (64 to 67 atoms): 32 to 66 s each on 16 vCPUs (AMD EPYC).", "RPBE single point on a slab in our DFT code, with a search for lower electronic states, 2 runs (64 to 67 atoms): 24 to 48 s each on 16 vCPUs (AMD EPYC).", "searches for saddles and their ends with a learned potential, and not DFT (67 atoms): 9 s on one shared H100.", "rev-vdW-DF2 force constants of an adsorbate by finite differences in our DFT code (67 atoms): 326 s on 16 vCPUs (AMD EPYC)."]}